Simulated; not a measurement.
{"formula": "Li2CeScSe4", "space_group": "P2/m", "property": "magnetic ground state among collinear orders", "method": {"name": "r²SCAN", "program": "dft", "known_error": "On compounds of Ce, Yb and the actinides in our tests, it told rightly whether a magnet has a net moment or is an antiferromagnet in 29 of 41, and gave moments to 30 of 43 that have no magnetic order. Its competing phases and elements may have used any of our builds. Put on one zero, their energies agreed within 0.13 meV per atom in nine of ten, but about one magnetic run in fifty ended in another state."}, "notes": ["The moments are spins alone, and a site's is that within a sphere whose radius is about 0.4 of its atom's shortest bond.", "r²SCAN leaves the 4f electron of trivalent Ce at the Fermi level, which can make an insulator a metal. A partly filled 4f shell has several states in r²SCAN, and a calculation can end in one that is up to 0.1 eV per atom above the lowest.", "Beside the open 4f shell of trivalent Ce, Eu or Yb, the gap in r²SCAN usually opens at the 4f levels, and was 4 to 8 times too narrow in our tests on five oxides.", "The moment on Ce is the spin alone, without the orbital moment, which opposes the spin and is usually larger."], "caution": "Some of these results are doubtful; see the notes after them.", "values": {"magnetic_order": "ferromagnetic", "kind_of_order_is_decided_in_this_method": false, "net_moment_μB_per_formula_unit": 1.0, "magnetisation_T": 0.063, "site_moments_μB": {"Ce": 1.0}, "list_of_orders": [{"order": "spins opposed in none of the Ce–Ce pairs at 4.05 Å, all at 6.87 Å and none at 7.05 Å", "energy_meV_per_magnetic_atom": -0.1}, {"order": "spins opposed in all of the Ce–Ce pairs at 4.05 Å, none at 6.87 Å and none at 7.05 Å", "energy_meV_per_magnetic_atom": -0.1}, {"order": "spins opposed in all of the Ce–Ce pairs at 4.05 Å, all at 6.87 Å and none at 7.05 Å", "energy_meV_per_magnetic_atom": 0.0}, {"order": "parallel spins", "energy_meV_per_magnetic_atom": 0}]}, "structure": {"cell": {"a": 6.874, "b": 4.051, "c": 7.05, "beta": 109.92}, "sites": [["Li", "1a", 0, 0, 0], ["Li", "1f", 0, 0.5, 0.5], ["Ce", "1e", 0.5, 0.5, 0], ["Sc", "1g", 0.5, 0, 0.5], ["Se", "2m", 0.2461, 0, 0.7271], ["Se", "2n", 0.2557, 0.5, 0.2696]], "relaxed_in": "r²SCAN", "starting_structure": "a calculated one from the Alexandria database"}, "ground_state": {"method": "r²SCAN", "program": "dft", "energy_above_hull_meV_per_atom": 29}, "notes_on_the_results": {"notes": ["By their coarse meshes of k-points, the list's energies can be several meV off.", "The lowest orders that were compared lie within 1 meV per magnetic atom of each other, so in this method the crystal would order only below about 10 K, if at all, unless other pairs of spins couple more strongly.", "The magnetic order is undecided, since the lowest states are too close to rank with confidence. One of them has opposed spins and no net moment, and the values are for another.", "No state is clearly lower than this one, of those found from nine collinear starts. The list's distances and energies, per Ce, are from rougher runs with fewer k-points, on the structure relaxed from parallel spins. With the full k-points, and relaxed only where that promised a gain, the best other state lies 0.1 meV per Ce lower. That is so slight that parallel spins are shown by convention. In the rougher runs, an opposed order at +0.5 meV per Ce has a gap in r²SCAN that is 0.08 eV wider than parallel spins'. The list leaves out further states, from 0.0 up."]}}